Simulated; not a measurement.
{"material": "amorphous SiO₂/largely crystalline HfO₂ with an oxide layer of 75% Ba and 25% Mg", "family": "dipole layers between amorphous silica and largely crystalline hafnia", "design": {"dopant": "Ba", "codopant": "Mg", "share": 25}, "added_cations_1e14_per_cm2": {"Ba": 5.44, "Mg": 1.81}, "method": "Learned potentials made this structure. NEP89 quenched the two films, and PET-MAD relaxed them, and then, with every mass set to 25 u, melted the middle of the stack at 5000 K, held it at 3200 K for 4.5 ps, cooled it to 1400 K in 9 ps and then to 100 K, and relaxed it. r²SCAN at 500 eV (PAW, Γ point, dipole correction) then relaxed it for up to 12 steps, towards 0.12 eV/Å. Atoms tagged 0 stayed where the potentials put them, and those tagged 2 moved as one body. The undoped stacks' and crystalline oxides' values were calculated beforehand in the DFT code, with the same PAW files. A threshold shift is the vacuum step of a blank, which is the same stack with a layer of HfO₂, less this stack's.", "check_against_measurements": "This method missed its check: for six elements, differences between mean shifts were 0.32 V off, where 0.25 was allowed and predicting no change gives 0.44. That supports a large change's direction, and not its size. The other quantities are unchecked. No measured shift was compared for Ba.", "limits": "There is no silicon channel, gate metal or fixed charge, and the layer was put at the interface by hand. The potentials have no explicit long-range electrostatics. PET-MAD's energies favour large dipoles more than r²SCAN's do, so it probably exaggerates differences between layers. The slab's free faces can set its gap. The melt's height is fixed by an assumed volume for each oxide, which the added thickness mostly repeats.", "note": "This is one small glass. Its step scatters from glass to glass by 0.6 to 1.2 V, depending on the layer, so only the mean of many is a prediction. A state's shares are as the DFT code divides it among the atoms, and another division would give other shares.", "zero_of_the_shifts": "The blank only adds HfO₂ to HfO₂, which should shift nothing, yet its vacuum step lies 0.26 ± 0.05 V from that of the stack with no layer, for an unknown cause. So the zero of these shifts is unsure by about that much, and those from the blank were mostly more negative than the measured ones.", "threshold_shift_of_all_cells_V": {"mean": -1.314, "standard_error": 0.082, "cells": 126, "mean_from_the_stack_with_no_layer": -1.048}, "r2SCAN": {"vacuum_step_hafnia_less_silica_eV": 1.965, "slab_gap_eV": 1.926, "highest_filled_state_shares": {"O": 0.94, "Si": 0.0, "Hf": 0.04, "Mg": 0.0, "Ba": 0.01}, "lowest_empty_state_shares": {"O": 0.68, "Si": 0.28, "Hf": 0.0, "Mg": 0.0, "Ba": 0.03}, "threshold_shift_V": -3.667, "largest_force_left_eV_per_angstrom": 0.117, "dopants": {"Ba": {"effective_coordination_number": 5.13, "oxygen_bond_angstrom": 2.641, "share_of_its_oxygens_on_Si": 0.44, "share_of_its_oxygens_on_Hf": 0.56}, "Mg": {"effective_coordination_number": 4.22, "oxygen_bond_angstrom": 2.071, "share_of_its_oxygens_on_Si": 0.44, "share_of_its_oxygens_on_Hf": 0.56}}, "Si_O_Si_bridges": 45, "oxygens_on_one_Si": 6, "O_O_bonds": 0}, "structure_from_the_learned_potentials": {"cell_angstrom": [10.5, 10.5, 29.0], "elements": "O O O O O Si Si Si Si O Si Si O O O O O O O O Si Si O O Si Si O O O O Si O O Si Si O O Si O O Si Si Si Si O Si O O O O O O Si Si O O O Si O O O O O Si O O O O O Si O O Hf O Hf Hf Hf Hf O O O O O O O O O O O Hf O O O O O O O O O O O O O O Hf Hf Hf O O O O O Hf Hf Hf O O O O O Hf Hf Hf Hf Hf Hf O Hf O Hf Hf O O O O O Hf Hf O O Hf O O O Mg O O O Ba O O O Ba O O Ba Ba Mg Ba Ba", "tags": "0110100111100100111001010110001111000011111110111000011100000000001110012211112111212112212221211212122112122121212112121221222211221111212221121111111111111111", "positions_angstrom": [[1.5, 6.109, 8.508], [1.931, 4.053, 11.115], [1.097, 10.288, 11.257], [9.453, 1.032, 5.181], [7.753, 6.534, 11.831], [4.208, 8.184, 6.186], [9.647, 2.476, 5.976], [6.229, 6.266, 11.305], [8.961, 9.763, 13.032], [3.741, 9.244, 10.512], [7.114, 4.516, 9.425], [3.072, 6.487, 8.374], [7.533, 4.379, 7.877], [10.218, 0.28, 13.379], [8.498, 3.562, 5.562], [2.8, 2.696, 7.5], [2.262, 1.786, 9.79], [10.243, 5.494, 12.245], [2.214, 10.112, 13.819], [9.347, 2.106, 7.539], [7.524, 4.675, 6.291], [9.082, 5.772, 11.248], [7.769, 8.031, 7.619], [6.11, 3.344, 9.887], [6.704, 9.218, 7.649], [0.224, 7.153, 8.852], [2.587, 7.218, 12.187], [3.265, 4.152, 5.416], [8.193, 6.123, 5.906], [9.105, 8.671, 5.379], [2.549, 2.593, 11.255], [1.832, 1.846, 12.495], [9.485, 0.39, 9.639], [6.268, 0.818, 12.431], [9.963, 10.041, 5.692], [0.976, 9.902, 5.173], [5.645, 8.907, 6.464], [2.952, 1.328, 8.364], [7.783, 0.287, 12.622], [4.128, 2.685, 11.486], [3.672, 7.699, 11.134], [1.261, 0.331, 12.803], [10.338, 9.698, 10.48], [5.584, 3.355, 11.448], [9.729, 6.373, 9.828], [2.338, 2.895, 5.943], [6.853, 1.666, 18.02], [3.618, 6.679, 9.854], [5.246, 7.481, 11.697], [3.351, 7.867, 7.539], [0.69, 3.065, 5.811], [9.98, 10.101, 7.314], [4.397, 5.188, 6.054], [4.919, 10.148, 9.816], [5.902, 9.123, 9.039], [5.622, 4.9, 11.96], [5.934, 4.643, 5.851], [2.359, 10.478, 5.788], [3.961, 5.355, 7.622], [3.424, 9.337, 5.366], [2.252, 0.192, 7.42], [2.692, 1.472, 5.193], [4.458, 0.77, 8.628], [8.807, 7.499, 6.512], [10.143, 7.243, 7.376], [4.354, 6.725, 5.439], [8.522, 8.895, 14.291], [6.424, 5.959, 9.703], [8.426, 4.409, 10.435], [9.003, 0.622, 8.096], [7.481, 0.161, 7.666], [0.5, 8.603, 9.462], [3.926, 5.032, 23.398], [5.076, 3.281, 23.823], [8.156, 8.808, 19.727], [5.369, 3.33, 18.139], [0.539, 6.823, 18.214], [0.386, 10.067, 18.358], [10.325, 3.291, 23.827], [1.495, 10.286, 20.201], [4.006, 10.284, 19.829], [9.156, 3.076, 19.477], [2.633, 3.289, 23.774], [9.89, 8.254, 19.032], [5.396, 5.032, 22.009], [9.258, 0.133, 19.528], [6.944, 4.762, 18.087], [5.395, 8.534, 22.007], [10.322, 10.29, 23.822], [5.483, 10.277, 18.291], [7.88, 10.288, 23.773], [7.922, 8.538, 21.815], [5.396, 1.535, 22.004], [6.674, 3.27, 20.217], [2.631, 10.286, 23.77], [9.718, 5.489, 18.799], [4.124, 6.747, 20.164], [2.675, 1.541, 21.815], [9.72, 10.044, 16.744], [2.673, 8.539, 21.81], [4.504, 5.339, 18.05], [5.073, 10.284, 23.82], [5.07, 6.782, 23.822], [5.532, 10.271, 16.298], [5.999, 6.811, 18.033], [1.261, 10.29, 22.297], [2.799, 1.536, 19.61], [7.924, 5.036, 21.818], [10.321, 6.787, 23.823], [4.682, 8.382, 18.267], [7.879, 6.791, 23.773], [7.253, 8.983, 18.012], [6.514, 3.285, 22.297], [7.909, 1.609, 19.742], [1.264, 3.291, 22.299], [1.536, 1.228, 17.994], [7.171, 6.855, 19.856], [7.925, 1.54, 21.816], [6.713, 10.328, 20.177], [7.883, 3.288, 23.774], [3.031, 5.144, 19.698], [3.923, 8.534, 23.396], [9.174, 8.537, 23.401], [8.104, 4.831, 19.678], [6.51, 6.784, 22.298], [9.177, 5.037, 23.402], [2.629, 6.789, 23.766], [3.929, 1.534, 23.398], [1.571, 6.737, 20.118], [3.341, 5.16, 16.145], [6.512, 10.286, 22.297], [0.145, 8.539, 22.011], [4.046, 3.356, 19.657], [1.597, 3.288, 20.117], [1.83, 8.562, 18.055], [4.264, 1.488, 18.046], [9.177, 1.54, 23.402], [3.121, 8.457, 19.709], [0.147, 1.543, 22.011], [2.674, 5.034, 21.813], [1.259, 6.788, 22.294], [1.98, 5.295, 17.754], [4.569, 3.531, 16.235], [0.145, 5.038, 22.009], [8.677, 8.198, 16.337], [5.368, 0.354, 13.622], [2.16, 4.986, 14.541], [6.951, 7.068, 16.374], [0.309, 3.758, 9.277], [3.887, 6.92, 15.685], [10.292, 7.092, 16.423], [6.502, 2.455, 12.399], [1.531, 7.848, 14.804], [9.373, 9.017, 11.596], [5.762, 0.426, 10.925], [3.638, 1.207, 15.439], [5.644, 8.277, 14.562], [1.688, 5.346, 12.644], [0.234, 3.371, 17.656], [7.742, 0.829, 15.714]]}, "structure_after_r2SCAN": {"cell_angstrom": [10.5, 10.5, 29.0], "elements": "O O O O O Si Si Si Si O Si Si O O O O O O O O Si Si O O Si Si O O O O Si O O Si Si O O Si O O Si Si Si Si O Si O O O O O O Si Si O O O Si O O O O O Si O O O O O Si O O Hf O Hf Hf Hf Hf O O O O O O O O O O O Hf O O O O O O O O O O O O O O Hf Hf Hf O O O O O Hf Hf Hf O O O O O Hf Hf Hf Hf Hf Hf O Hf O Hf Hf O O O O O Hf Hf O O Hf O O O Mg O O O Ba O O O Ba O O Ba Ba Mg Ba Ba", "tags": "0110100111100100111001010110001111000011111110111000011100000000001110012211112111212112212221211212122112122121212112121221222211221111212221121111111111111111", "positions_angstrom": [[1.5, 6.109, 8.508], [2.181, 4.248, 10.994], [1.174, 10.387, 11.077], [9.453, 1.032, 5.181], [7.752, 6.588, 11.819], [4.208, 8.184, 6.186], [9.647, 2.476, 5.976], [6.216, 6.344, 11.296], [9.088, 9.833, 12.904], [3.788, 9.332, 10.531], [7.017, 4.6, 9.388], [3.072, 6.487, 8.374], [7.533, 4.379, 7.877], [10.43, 0.206, 13.301], [8.498, 3.562, 5.562], [2.8, 2.696, 7.5], [2.363, 1.873, 9.785], [10.258, 5.3, 12.05], [2.563, 10.441, 13.451], [9.347, 2.106, 7.539], [7.524, 4.675, 6.291], [9.032, 5.785, 11.207], [7.769, 8.031, 7.619], [5.932, 3.479, 9.797], [6.704, 9.218, 7.649], [0.23, 7.127, 8.846], [2.531, 7.328, 12.13], [3.265, 4.152, 5.416], [8.193, 6.123, 5.906], [9.105, 8.671, 5.379], [2.644, 2.746, 11.213], [1.603, 2.086, 12.259], [9.512, 0.394, 9.616], [6.539, 0.939, 12.232], [9.963, 10.041, 5.692], [0.976, 9.902, 5.173], [5.645, 8.907, 6.464], [2.952, 1.328, 8.364], [8.089, 0.475, 12.324], [4.183, 2.662, 11.642], [3.665, 7.778, 11.124], [1.379, 0.486, 12.595], [10.415, 9.698, 10.404], [5.584, 3.432, 11.412], [9.667, 6.404, 9.792], [2.338, 2.895, 5.943], [7.04, 1.976, 17.703], [3.634, 6.761, 9.835], [5.237, 7.551, 11.686], [3.351, 7.867, 7.539], [0.69, 3.065, 5.811], [9.98, 10.101, 7.314], [4.397, 5.188, 6.054], [4.97, 10.184, 9.805], [5.892, 9.102, 9.022], [5.598, 4.971, 11.925], [5.934, 4.643, 5.851], [2.359, 10.478, 5.788], [3.961, 5.355, 7.622], [3.424, 9.337, 5.366], [2.252, 0.192, 7.42], [2.692, 1.472, 5.193], [4.458, 0.77, 8.628], [8.807, 7.499, 6.512], [10.143, 7.243, 7.376], [4.354, 6.725, 5.439], [8.506, 9.042, 14.133], [6.402, 6.071, 9.676], [8.298, 4.457, 10.415], [9.003, 0.622, 8.096], [7.481, 0.161, 7.666], [0.551, 8.59, 9.399], [4.134, 5.353, 23.066], [5.284, 3.602, 23.491], [8.348, 9.14, 19.376], [5.582, 3.604, 17.858], [0.72, 7.097, 17.937], [0.611, 10.378, 18.042], [10.534, 3.612, 23.495], [1.706, 10.593, 19.853], [4.202, 10.579, 19.505], [9.342, 3.386, 19.089], [2.842, 3.609, 23.442], [10.083, 8.565, 18.702], [5.605, 5.353, 21.677], [9.466, 0.466, 19.136], [7.107, 5.068, 17.818], [5.604, 8.855, 21.674], [10.531, 10.61, 23.49], [5.665, 10.6, 18.002], [8.089, 10.609, 23.44], [8.131, 8.859, 21.483], [5.605, 1.856, 21.672], [6.877, 3.566, 19.883], [2.84, 10.606, 23.437], [9.918, 5.791, 18.534], [4.375, 7.027, 19.736], [2.884, 1.861, 21.482], [10.11, 10.236, 16.33], [2.882, 8.86, 21.478], [4.623, 5.558, 17.708], [5.282, 10.605, 23.487], [5.279, 7.103, 23.49], [5.644, 10.598, 16.021], [6.062, 7.016, 17.893], [1.47, 10.611, 21.964], [2.987, 1.851, 19.293], [8.133, 5.357, 21.485], [10.53, 7.108, 23.491], [4.88, 8.702, 17.91], [8.088, 7.112, 23.44], [7.55, 9.452, 17.617], [6.723, 3.605, 21.965], [8.118, 1.92, 19.428], [1.473, 3.612, 21.966], [1.736, 1.552, 17.65], [7.359, 7.19, 19.548], [8.134, 1.861, 21.484], [6.917, 10.643, 19.838], [8.092, 3.609, 23.442], [3.196, 5.387, 19.381], [4.132, 8.854, 23.063], [9.382, 8.858, 23.068], [8.304, 5.124, 19.38], [6.719, 7.105, 21.966], [9.386, 5.358, 23.069], [2.838, 7.11, 23.433], [4.138, 1.855, 23.066], [1.802, 7.065, 19.781], [3.486, 5.333, 15.843], [6.721, 10.606, 21.965], [0.354, 8.86, 21.678], [4.267, 3.645, 19.384], [1.803, 3.621, 19.754], [2.032, 8.843, 17.688], [4.446, 1.809, 17.742], [9.386, 1.86, 23.069], [3.324, 8.747, 19.377], [0.356, 1.864, 21.679], [2.883, 5.355, 21.48], [1.468, 7.109, 21.962], [2.135, 5.556, 17.447], [4.872, 3.818, 15.895], [0.354, 5.359, 21.676], [8.796, 8.368, 16.155], [5.685, 0.495, 13.445], [2.251, 4.744, 14.393], [7.03, 7.326, 16.243], [0.178, 3.635, 9.663], [3.83, 7.086, 15.208], [10.435, 7.268, 16.133], [6.706, 2.581, 12.161], [1.675, 8.459, 14.876], [9.502, 8.984, 11.53], [5.947, 0.498, 10.767], [3.852, 1.598, 15.155], [5.727, 8.528, 14.491], [1.744, 5.441, 12.635], [0.402, 3.685, 17.257], [7.97, 0.991, 15.549]]}, "run_times": ["melt and quench of 2 cells with the learned potential PET-MAD, 64 runs (160 atoms): 1,938 to 5,224 s each on 4 vCPUs (AMD EPYC, Intel Xeon).", "r²SCAN relaxation, 127 runs (160 atoms): 118 to 1,087 s each on 16 vCPUs (AMD EPYC, Intel Xeon).", "HSE06 single point, 4 runs (160 atoms): 480 to 941 s each on 16 vCPUs (AMD EPYC, Intel Xeon)."]}